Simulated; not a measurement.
{"formula": "HgBiAs", "space_group": "Cmcm", "property": "plasma frequency and Fermi velocity", "method": {"name": "r²SCAN+rVV10", "program": "The DFT code and BoltzTraP2 26.3.1", "known_error": "In our tests on 28 metals, its plasma frequencies missed the measured ones by 13% in the median and were mostly too high, most of all in the magnets Fe and FeSn, at 1.7 and 2.6 times the measured."}, "notes": ["BoltzTraP2 interpolated the bands from 4048 irreducible k-points. The sums over the Fermi surface are at 300 K, without spin–orbit coupling. The plasma frequency is Drude's, unscreened. All electrons are taken to have one mean free path λ, which isn't calculated. Correlations that make electrons heavier are left out."], "structure": {"cell": {"a": 4.129, "b": 12.895, "c": 5.956}, "sites": [["Hg", "4c", 0, 0.0192, 0.25], ["Bi", "4c", 0, 0.3315, 0.25], ["As", "4c", 0, 0.6773, 0.25]], "relaxed_in": "r²SCAN+rVV10", "starting_structure": "a calculated one from the Alexandria database"}, "values": {"plasma_frequency_eV": 5.68, "rms_fermi_velocity_1e5_m_per_s": 10.4, "resistivity_times_mean_free_path_1e-16_ohm_m2": 17.3, "lowest_plasma_frequency_eV": 3.28, "highest_plasma_frequency_eV": 6.82, "resistivity_times_mean_free_path_along_best_axis_1e-16_ohm_m2": 12.0, "resistivity_times_mean_free_path_along_worst_axis_1e-16_ohm_m2": 41.0}, "ground_state": {"method": "r²SCAN+rVV10", "program": "dft", "energy_above_hull_meV_per_atom": 74, "magnetic_order": "none"}, "notes_on_the_results": {"notes": ["The plasma frequency is 6.82 eV along a, 6.27 along b and 3.28 along c, with a root mean square of 5.68. On their own k-mesh, these sums have 0.30 states per eV and atom at the Fermi level.", "The resistivity times λ is 12.0 × 10⁻¹⁶ Ω m² along a, 15.2 along b and 41.0 along c, with a harmonic mean of 17.3."]}, "run_times": {"this_property": ["r²SCAN+rVV10 single point with band energies (6 atoms, 320 k-points, bands at 99 k-points): 25 s on 4 vCPUs (AMD EPYC).", "r²SCAN+rVV10 single point with band energies, 9 runs (6 atoms, 320 k-points): from 8 s (bands at 228 k-points) to 27 s (bands at 2,024 k-points) on 16 vCPUs (AMD EPYC), summing to 2.2 min.", "BoltzTraP2, band interpolation and Boltzmann transport, 4 runs (6 atoms): from 9 s (4 bands, 99 irreducible k-points) to 22 s (6 bands, 1,530 irreducible k-points) on 4 vCPUs (AMD EPYC), summing to 55 s.", "BoltzTraP2, band interpolation and Boltzmann transport (6 atoms, 6 bands, 4,048 irreducible k-points): 1.8 min on 32 vCPUs (AMD EPYC).", "Together these used 98 vCPU-minutes."]}}